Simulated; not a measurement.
{"material": "amorphous Fe₅₄Co₁₈Ta₁₈B₁₀", "nominal_atomic_percent": {"B": 10.0, "Co": 18.0, "Fe": 54.0, "Ta": 18.0}, "how_its_cells_were_made": "The learned potential PET-OMat-S 1.0 cooled 4 melts of about 100 atoms (starting temperature 3700 to 4200 K) at 100 to 120 K/ps, with its pressure corrected to DFT's, to 45% of their starting temperature, and then to 300 K in a few ps. VASP, in r²SCAN at one k-point, with collinear spin from a ferromagnetic start, then relaxed each glass's atoms and volume at 0 K. So fast a quench leaves more disorder than a real glass has, and the composition may really crystallise or unmix.", "cell": "Number 3 of 3. One cell's values scatter about the glass's.", "atoms_in_the_cell": {"B": 10, "Co": 18, "Fe": 54, "Ta": 18}, "structure": {"method": "A learned potential's quench, relaxed in r²SCAN by VASP.", "cubic_cell_side_angstrom": 10.678, "positions_angstrom": {"B": [[1.47, 4.94, 6.56], [9.86, 6.65, 3.69], [7.07, 5.49, 4.31], [0.33, 7.6, 7.73], [2.16, 0.41, 5.35], [5.26, 5.85, 8.65], [2.66, 3.05, 0.72], [7.88, 8.99, 8.72], [4.67, 9.2, 9.94], [2.1, 4.04, 7.83]], "Co": [[5.22, 8.58, 1.31], [7.28, 5.58, 8.55], [3.57, 2.58, 7.72], [5.09, 8.98, 6.34], [4.16, 2.5, 10.15], [10.34, 5.64, 0.34], [0.67, 3.45, 1.07], [0.28, 9.84, 1.57], [8.87, 4.63, 3.86], [3.9, 6.97, 4.96], [8.07, 7.24, 4.37], [10.55, 3.95, 7.51], [10.3, 1.44, 0.22], [2.66, 3.73, 2.56], [9.9, 9.02, 3.79], [2.47, 1.92, 3.9], [2.32, 4.85, 4.54], [3.66, 4.71, 9.07]], "Fe": [[8.49, 7.43, 10.25], [9.12, 0.54, 6.01], [8.56, 7.32, 7.7], [9.97, 7.3, 5.83], [1.79, 7.52, 1.54], [9.35, 2.88, 5.62], [2.91, 9.07, 5.57], [9.78, 5.74, 8.72], [9.89, 9.35, 8.17], [1.75, 6.95, 6.37], [2.06, 5.17, 0.32], [8.02, 3.24, 7.97], [1.57, 5.93, 8.54], [0.05, 5.11, 5.14], [10.59, 0.8, 4.05], [4.42, 4.29, 0.99], [3.48, 0.47, 9.24], [3.9, 7.05, 7.44], [5.67, 10.08, 8.27], [0.63, 5.38, 2.58], [4.25, 2.7, 5.47], [3.86, 1.56, 1.67], [6.87, 3.62, 5.13], [5.76, 4.02, 7.18], [1.69, 0.48, 7.47], [8.07, 10.41, 4.03], [8.44, 6.04, 2.01], [1.79, 10.05, 3.42], [8.45, 5.21, 6.32], [8.07, 2.19, 3.6], [3.97, 0.46, 6.77], [6.22, 2.63, 1.11], [3.59, 4.91, 6.54], [1.37, 1.34, 1.82], [9.25, 9.93, 10.42], [6.69, 4.49, 2.47], [9.16, 0.64, 2.06], [1.01, 10.57, 9.82], [5.91, 3.93, 9.63], [8.07, 4.65, 10.56], [5.31, 0.44, 10.64], [3.77, 8.59, 3.14], [9.92, 3.55, 9.78], [0.21, 3.1, 3.5], [5.38, 2.56, 3.38], [5.72, 1.81, 8.29], [9.09, 3.43, 1.65], [6.86, 9.35, 10.46], [4.9, 4.82, 4.32], [6.12, 7.78, 8.61], [7.81, 0.31, 8.23], [10.15, 7.64, 1.8], [6.02, 6.83, 3.13], [5.99, 8.95, 4.17]], "Ta": [[6.14, 6.5, 6.21], [6.22, 6.37, 0.39], [3.66, 7.05, 10.16], [2.59, 8.93, 8.32], [1.38, 7.47, 4.01], [6.35, 0.36, 2.24], [6.59, 1.15, 5.85], [7.89, 1.72, 10.28], [7.79, 8.57, 2.04], [0.61, 7.95, 10.08], [0.44, 9.57, 5.97], [1.66, 2.53, 9.44], [7.7, 9.08, 6.27], [2.92, 9.71, 0.76], [1.43, 2.59, 6.07], [4.24, 0.23, 4.17], [10.06, 1.35, 8.19], [3.61, 6.18, 2.43]]}}, "density": {"method": "The volume that VASP's r²SCAN gave after the learned potential's quench.", "known_error": "Against 31 measured amorphous metals it was 3% high on average, and its root-mean-square error in a change was 9%.", "g_per_cm3": 10.2}}